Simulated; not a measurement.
{"formula": "Mg3CrN4", "space_group": "Pmn2_1", "property": "lattice thermal conductivity", "of": {"temperature_K": 600}, "method": {"name": "the phonons' Boltzmann equation with three-phonon, four-phonon and isotope scattering, and wave-like tunnelling between branches, on forces from r²SCAN", "program": "The DFT code, phono3py 4.13 and FourPhonon 1.3, with our own scripts for the force constants", "known_error": "In our test of r²SCAN near 300 K on 44 crystals that are bonded in three dimensions, it lay typically 13% above single crystals' measured values and 50% above polycrystals', and one in ten was off by a factor of 2."}, "notes": ["The conductivity is a mean over directions, for the perfect lattice as it is at 0 K, whether or not that survives to this temperature.", "The force constants were fitted to the forces in 86 randomly displaced supercells, with Born charges found by perturbation theory with r²SCAN.", "The strongest bonds set the cubic forces' share, which says little of a loosely held atom.", "The carriers' medians are weighted by the heat that each mode carries, and that of the free path needn't be the product of the other two. These medians follow whichever modes still carry the heat, so more scattering can raise them.", "Branches are counted from the lowest at each wavevector.", "The phonons' mesh has 441 wavevectors, and a listed mode's share of the heat is that of all its equivalent wavevectors together. The modes nearest Γ also stand for the longer waves that the mesh misses, so their shares, and those of the lowest frequencies, depend on the mesh.", "Tunnelling between branches is in the conductivity, and is left out of the shares of the heat and of the medians.", "The crystal is taken as perfectly ordered, and any mixing of its elements on one kind of site, as in a solid solution, would usually lower the conductivity, and greatly if their masses differ widely.", "An element's sites are numbered in the order in which the structure lists them.", "Wavevectors q are in the reciprocal axes of the conventional cell.", "The remaining notes are on the crystal's structure and ground state.", "The gap in r²SCAN is typically 20 to 30% too narrow, by our tests."], "values": {"conductivity_W_per_m_K": 12, "conductivity_by_axis_W_per_m_K": {"a": 13, "b": 10, "c": 13}, "isotopically_pure_conductivity_W_per_m_K": 12, "conductivity_in_100_nm_grains_W_per_m_K": 8.1, "conductivity_by_axis_within_one_100_nm_grain_W_per_m_K": {"a": 8.7, "b": 6.6, "c": 9.2}, "frequency_below_which_heat_is_carried_in_100_nm_grains_cm-1": {"50%": 130, "90%": 276}, "percent_of_heat_by_the_lowest_three_branches_in_100_nm_grains": 59, "lattice_thermal_diffusivity_mm2_per_s": 3.9, "isochoric_heat_capacity_MJ_per_m3_K": 3.1, "heat_carriers": {"median_free_path_nm": 39, "median_speed_km_per_s": 4.2, "median_lifetime_ps": 7.9, "percent_of_heat_capacity_that_carries_half_the_heat": 0.91}, "frequency_below_which_heat_is_carried_cm-1": {"50%": 96, "90%": 235}, "percent_of_heat_by_frequency_cm-1": {"0 to 50": 18, "50 to 100": 34, "100 to 150": 21, "150 to 200": 11, "200 to 250": 7, "250 to 300": 3, "300 to 350": 2, "over 350": 3}, "percent_of_heat_by_branch": {"1": 21, "2": 28, "3": 22, "4": 5, "5": 4, "6": 3, "7 to 48": 18}, "modes_that_carry_the_most_heat": [{"branch": 2, "at": "q = (1/7, 0, 0)", "equivalent_wavevectors": 2, "frequency_cm-1": 37, "speed_km_per_s": 5.0, "lifetime_ps": 70, "percent_of_heat": 2.6}, {"branch": 3, "at": "q = (1/7, 1/7, 1/9)", "equivalent_wavevectors": 8, "frequency_cm-1": 110, "speed_km_per_s": 7.9, "lifetime_ps": 8.0, "percent_of_heat": 2.4}, {"branch": 3, "at": "q = (0, 0, 1/9)", "equivalent_wavevectors": 2, "frequency_cm-1": 60, "speed_km_per_s": 8.2, "lifetime_ps": 24, "percent_of_heat": 2.4}, {"branch": 2, "at": "q = (1/7, 1/7, 1/9)", "equivalent_wavevectors": 8, "frequency_cm-1": 59, "speed_km_per_s": 4.4, "lifetime_ps": 24, "percent_of_heat": 2.3}, {"branch": 3, "at": "q = (1/7, 0, 0)", "equivalent_wavevectors": 2, "frequency_cm-1": 61, "speed_km_per_s": 8.2, "lifetime_ps": 22, "percent_of_heat": 2.2}, {"branch": 3, "at": "q = (1/7, 0, 1/9)", "equivalent_wavevectors": 4, "frequency_cm-1": 85, "speed_km_per_s": 8.3, "lifetime_ps": 12, "percent_of_heat": 2.2}, {"branch": 2, "at": "q = (0, 1/7, 0)", "equivalent_wavevectors": 2, "frequency_cm-1": 39, "speed_km_per_s": 4.6, "lifetime_ps": 53, "percent_of_heat": 2.0}, {"branch": 1, "at": "q = (1/7, 1/7, 0)", "equivalent_wavevectors": 4, "frequency_cm-1": 48, "speed_km_per_s": 4.2, "lifetime_ps": 40, "percent_of_heat": 2.0}], "heat_capacity_weighted_anharmonic_linewidth_percent_of_frequency": 1.9, "cubic_forces_at_classical_thermal_displacements_percent_of_harmonic": 20, "four_phonon_percent_of_heat_carrying_phonons_scattering": 7, "tunnelling_percent_of_conductivity": 5}, "structure": {"cell": {"a": 6.556, "b": 5.678, "c": 5.147}, "sites": [["Mg", "2a", 0, 0.1525, 0], ["Mg", "4b", 0.247, 0.3282, 0.4983], ["Cr", "2a", 0, 0.8259, 0.4885], ["N", "2a", 0, 0.1176, 0.5916], ["N", "2a", 0, 0.8214, 0.1561], ["N", "4b", 0.2215, 0.6821, 0.5934]], "relaxed_in": "r²SCAN", "starting_structure": "a calculated one from the Alexandria database"}, "ground_state": {"method": "r²SCAN", "program": "dft", "energy_above_hull_meV_per_atom": 0, "magnetic_order": "none"}, "notes_on_the_results": {"notes": ["The conductivity would be 7% higher without four-phonon scattering, and 2% lower in the relaxation-time approximation.", "Our own correction for the longest sound waves, which phono3py's mesh samples poorly, gives 14% of the conductivity.", "The grains' walls are taken to scatter every phonon. The conductivity in grains includes 0.63 W/(m K) of tunnelling, which was calculated again with the walls' scattering added to the modes' widths. The values by axis within one grain include tunnelling.", "Tunnelling isn't calculated again for the mean values without four-phonon scattering and with one isotope of each element, but is held at 0.62 W/(m K).", "By the fitted force constants, the lowest optical mode at Γ is 168 cm⁻¹, moving the atoms mostly along a, with 46% of its kinetic energy on Mg (28% on Mg1 and 18% on Mg2), 31% on N (24% on N3) and 23% on Cr; and the lowest mode of the waves that double the cell, at q = (0, 1/2, 0), is 88 cm⁻¹, moving the atoms mostly along a, with 41% of its kinetic energy on Mg (24% on Mg2 and 17% on Mg1), 31% on N (16% on N3) and 28% on Cr. A mode can be low because its atoms are heavy, so these shares needn't show which atom is held most loosely.", "A separate calculation of its harmonic spectrum, by frozen waves, found no imaginary mode at its own wavevectors."]}, "run_times": {"this_property": ["Drawing of randomly displaced supercells: 2 s on 4 vCPUs (AMD EPYC).", "r²SCAN single point, 62 runs: from 7 s (64 atoms, 6 k-points) to 17 s (80 atoms, 9 k-points) on 16 vCPUs (AMD EPYC), summing to 11 min.", "r²SCAN single point, 28 runs: from 12 s (48 atoms, 4 k-points) to 22 s (48 atoms, 2×2×2 k-mesh) on 4 vCPUs (AMD EPYC), summing to 7.7 min.", "r²SCAN DFPT permittivity and Born charges with their ground state (16 atoms, 72 k-points, further k-points of its own for the field's response): 14 s on 16 vCPUs (AMD EPYC).", "phono3py and FourPhonon, phonon Boltzmann transport with three-phonon scattering and randomly sampled four-phonon processes, after a fit of force constants to given forces (16 atoms, 441 three-phonon q-points): 3.4 min on 16 vCPUs (AMD EPYC).", "Together these used 4.4 vCPU-hours."]}}